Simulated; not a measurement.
{"fragment": "MoO(CH2CHCH2)", "formula": "MoC3H5O", "face": "Mo(321)", "about": "Part of a network of reactions for the thermal atomic layer deposition of Mo on itself. The slab was cut from the crystal at rev-vdW-DF2's lattice (a = 3.149 Å), and is 8.2 Å thick, with its lowest 45% of atoms held. It has narrow (110) terraces, between close-packed steps. In rev-vdW-DF2's tests of this slab with Cl, CO and an adatom, a finer k-mesh than the energies' moved an energy of adsorption by up to 0.02 eV (0.9%), a wider cell (where the site was the same) by 0.010 eV (0.5%), and more held layers by 0.007 eV (0.4%), where the percentages are of those energies' mean size.", "method": "Plane-wave PAW DFT. rev-vdW-DF2 made the structures and vibrations, from starts that learned potentials proposed, and r²SCAN+rVV10, optB88-vdW and RPBE are single points on those structures. optB88-vdW is close kin to rev-vdW-DF2, so their agreement shows little, and RPBE has no dispersion, so it binds large fragments too weakly. A star marks what is adsorbed. Each fragment is alone in its cell on a clean face, where a film that grows is crowded and rough. Energies are electronic, with no zero-point energy unless they say so. The slab is Mo66, with its lowest 30 atoms held, in a cell of 1.11 nm² by 25 Å, with a dipole correction. Its k-mesh is 2×2 shifted for structures and 3×3 for energies, which are extrapolated from a Gaussian smearing of 0.2 eV. Each energy had a search for lower electronic states. rev-vdW-DF2's also tested for a magnet, and the other methods have spin only where it found one. Free molecules and solids were relaxed in rev-vdW-DF2 too, in cells and meshes of their own, and each method has one cutoff for them and the slab. Atoms count as bonded within 1.22 times the sum of their covalent radii plus 0.1 Å, and hollows of different stacking aren't told apart. Wavenumbers are with the slab held still, so by the reduced mass the stretch of a bond to one of its atoms is too low, by up to about half where that atom is much the lighter.", "search": "The learned potential PET-MAD relaxed 112 starts, which were made by docking it at random sites. It then tried 96 changes to the lowest. Another learned potential relaxed 144 more starts. DFT relaxed 5 of the proposed structures.", "known_errors": ["Against 9 binding energies of H, O and small molecules on Ru, Rh and Ir, derived from measurements, the mean absolute error was 0.33 eV (29% of the mean size) in rev-vdW-DF2, 0.49 (43%) in r²SCAN+rVV10, 0.33 (29%) in optB88-vdW and 0.29 (25%) in RPBE. In rev-vdW-DF2, all of them were too strong. RPBE's error is mostly that of NH₃ and two alkanes, which it binds too weakly or not at all. In rev-vdW-DF2, 7 differences between them of over 0.2 eV (0.61 on average) were 25% off, and 100% had the right sign. So rev-vdW-DF2 missed our pass mark (0.2 eV and 25%, with differences under 50% off and 85% right in sign). Trends between faces are barely tested. No measured case had a halogen, a precursor or a large ligand, or was on Mo or a compound.", "In all 26 whole reactions that were checked against tabulated enthalpies (of metal halides, carbonyls and RuO₄), all four methods put the way from the gaseous precursor to the film too far uphill, by a mean 1.6 to 1.9 eV a molecule (47% to 57% of the mean size). Their spread doesn't show this error, and how it's shared among the steps is unknown.", "A random 75 early fragments were searched again, about three times as hard and from another seed. In rev-vdW-DF2 that found a state over 0.1 eV lower (3% of a mean formation energy) in 6 of them, by at most 0.8 eV. The larger ones among them had had about 50 to 65 starts on PET-MAD, where later ones have 112."], "first_starts_that_became_something_else_on_PET-MAD": {"MoO(CH2CCH2)* + H*": 4, "Mo(CH2CHCH2)* + O*": 2, "MoO(CH2CHC)* + 2 H*": 1, "MoHO(CH2CHCH)*": 1, "others": 1}, "formation_energy_eV": {"reaction": "Mo(solid) + 3 CH4(g) + H2O(g) → MoO(CH2CHCH2)* + 4.5 H2(g)", "rev-vdW-DF2": -0.09, "r²SCAN+rVV10": -0.08, "optB88-vdW": -0.11, "RPBE": 1.44, "range": "1.55 eV, 360% of their mean size (0.03 eV without RPBE)", "signs": "differ, but only by RPBE's"}, "in_rev-vdW-DF2": {"bonded": "Mo to 6 Mo; C to 1 Mo (×2); C to 3 Mo; H to 1 Mo; O to 2 Mo", "bonds_to_the_slab_Å": {"Mo1–Mo(s)": [2.48, 2.59, 2.7, 2.93, 3.08, 3.1], "C2–Mo(s)": [2.37], "C5–Mo(s)": [2.33, 2.54, 2.6], "H6–Mo(s)": [2.15], "C7–Mo(s)": [2.17], "O10–Mo(s)": [2.01, 2.09]}, "own_bonds_Å": {"Mo1–C2": 2.26, "C2–C5": 1.51, "C5–C7": 1.47, "Mo1–O10": 2.03}, "bader_charge_e": -1.52, "bader_charges_e": {"Mo1": 0.52, "C2": -0.38, "C5": -0.31, "C7": -0.27, "O10": -1.1}, "work_function_eV": {"clean": 4.45, "with_it": 4.2}, "d_band_centre_of_the_bonded_atoms_when_clean_eV": -0.18, "largest_move_of_a_slab_atom_Å": 0.14, "wavenumbers_cm-1": "107 121 131 147 193 242 303 306 389 401 443 491 506 528 590 773 841 944 996 1053 1068 1154 1207 1337 1381 2536 2721 2948 2970 3047", "poses_and_their_eV_above_it_on_the_structures_mesh": [["Mo to 6 Mo; C to 1 Mo (×2); C to 3 Mo; H to 1 Mo; O to 2 Mo", 0.0], ["Mo to 6 Mo; C to 3 Mo; H to 1 Mo (×2); C to 1 Mo; O to 2 Mo", 0.03], ["Mo to 6 Mo; C to 3 Mo; H to 1 Mo; C to 1 Mo (×2); O to 2 Mo", 0.3]], "structure_Å": "Mo1 0.00 0.00 0.78; C2 1.94 0.61 1.76; H3 2.30 -0.36 2.15; H4 1.18 1.03 2.47; C5 3.06 1.61 1.65; H6 4.06 1.17 1.98; C7 2.82 2.97 2.16; H8 3.68 3.48 2.62; H9 1.88 3.13 2.71; O10 -1.59 -1.06 1.47; Mo(s) -0.94 0.28 -1.49; Mo(s) 1.10 -1.60 -1.41; Mo(s) 0.01 2.69 -0.72; Mo(s) 2.03 0.82 -0.60; Mo(s) -2.98 -0.52 0.13; Mo(s) -0.92 -2.44 0.07; Mo(s) 3.00 3.27 0.02; Mo(s) 5.01 1.27 0.05"}, "run_times": ["a search for a fragment's poses with the learned potential PET-MAD (76 atoms): 1,374 s on 16 vCPUs (Intel Xeon).", "relaxations with a learned potential, and not DFT (76 atoms): 25 s on one shared H100.", "rev-vdW-DF2 relaxation of a slab, 6 runs (66 to 76 atoms): 29 to 261 s each on 16 vCPUs (AMD EPYC, Intel Xeon).", "rev-vdW-DF2 single point on a slab, with a search for lower electronic states, 4 runs (66 to 76 atoms): 16 to 2,851 s each on 16 vCPUs (AMD EPYC, Intel Xeon).", "r²SCAN+rVV10 single point on a slab, with a search for lower electronic states, 2 runs (66 to 76 atoms): 117 to 660 s each on 16 vCPUs (AMD EPYC, Intel Xeon).", "optB88-vdW single point on a slab, with a search for lower electronic states, 2 runs (66 to 76 atoms): 36 to 59 s each on 16 vCPUs (AMD EPYC).", "RPBE single point on a slab, with a search for lower electronic states, 2 runs (66 to 76 atoms): 34 to 71 s each on 16 vCPUs (AMD EPYC).", "rev-vdW-DF2 force constants of an adsorbate by finite differences in the DFT code, 2 runs (76 atoms): 447 to 468 s each on 16 vCPUs (AMD EPYC)."]}